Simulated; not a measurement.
{"formula": "MgSn(SO4)2", "space_group": "C2/m", "property": "band gap under pressure", "method": {"name": "r²SCAN, from cells of slightly less and more volume with the shape and atoms relaxed, at 0 K", "program": "dft", "known_error": "In our tests of r²SCAN on nine mostly stiff crystals without moments, the gap's dE/d ln V was on average 1.0 eV from the measured one and its dE/dP 7 meV per GPa, though a soft crystal's error per GPa can be many times that."}, "notes": ["The slopes leave out spin–orbit coupling, which can change them.", "The remaining notes are on the crystal's structure and ground state.", "The gap in r²SCAN is typically 20 to 30% too narrow, by our tests."], "caution": "Some of these results are doubtful; see the notes after them.", "structure": {"cell": {"a": 8.174, "b": 5.226, "c": 7.344, "beta": 92.96}, "sites": [["Mg", "2a", 0, 0, 0], ["Sn", "2c", 0, 0, 0.5], ["S", "4i", 0.3643, 0, 0.223], ["O", "4i", 0.2382, 0, 0.0764], ["O", "4i", 0.2991, 0, 0.4071], ["O", "8j", 0.0307, 0.2678, 0.7925]], "relaxed_in": "r²SCAN", "starting_structure": "a calculated one from the Alexandria database"}, "values": {"gap_slope_with_pressure_meV_per_GPa": null, "gap_slope_with_log_volume_eV": null, "least_direct_gap_slope_with_log_volume_eV": null, "hydrostatic_bulk_modulus_GPa": 53.9}, "ground_state": {"method": "r²SCAN", "program": "dft", "energy_above_hull_meV_per_atom": 51, "band_gap_eV": 4.55, "band_gap_with_spin_orbit_eV": 4.48, "magnetic_order": "none"}, "notes_on_the_results": {"notes": ["With 2% less and more volume (steps of 0.02 in ln V), and the shape and atoms relaxed, the pressure changes by +1.10 and −1.06 GPa, which is a bulk modulus of 53.9 GPa. Each 1% of volume changes a by 0.57%, b by 0.10% and c by 0.30%, and the angles too.", "The r²SCAN gap changes by +56 meV when squeezed and by −65 meV when stretched. Those make no single slope. The squeezed side alone gives a dE/d ln V of −2.79 eV and the stretched side −3.24, and neither counts as a result.", "The least direct gap changes by +65 meV when squeezed and by −76 meV when stretched. Those make no single slope. The squeezed side alone gives a dE/d ln V of −3.23 eV and the stretched side −3.80, and neither counts as a result."]}, "run_times": {"this_property": ["r²SCAN relaxation in a fixed cell, 7 runs (12 atoms, 256 k-points): from 10 s (1 step) to 23 s (6 steps) on 16 vCPUs (AMD EPYC), summing to 1.8 min.", "r²SCAN single point with band energies, 3 runs (12 atoms): from 10 s (64 k-points, bands at 43 k-points) to 12 s (63 k-points, bands at 55 k-points) on 4 vCPUs (AMD EPYC), summing to 34 s.", "Together these used 31 vCPU-minutes."]}}